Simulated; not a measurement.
{"formula": "TiTaVRh", "space_group": "P4mm", "property": "Bader charges", "method": {"name": "r²SCAN, with Bader's analysis of the density", "program": "our DFT code", "known_error": "In our tests on over 100 crystals, our DFT code's and VASP's mean charges of an element differed by 0.01 e in the median, and by about 0.3 e at most, in perchlorates, where our DFT code's match a calculation with all the electrons."}, "notes": ["A Bader charge is not an oxidation state: in a salt it's usually smaller, and in an alloy it also counts how the atoms share the space.", "Our own script averages the atoms' charges, and gives any maximum of the density on a bond between two like atoms of a non-metal or metalloid to those atoms.", "The values leave out spin–orbit coupling."], "caution": "Some of these results are doubtful; see the notes after them.", "values": {"mean_charges_e": null}, "structure": {"cell": {"a": 3.107, "c": 6.335}, "sites": [["Ti", "1a", 0, 0, 0], ["Ta", "1a", 0, 0, 0.4918], ["V", "1b", 0.5, 0.5, 0.2434], ["Rh", "1b", 0.5, 0.5, 0.7491]], "relaxed_in": "r²SCAN", "starting_structure": "a calculated one from the Alexandria database"}, "ground_state": {"method": "r²SCAN", "program": "our DFT code", "energy_above_hull_meV_per_atom": 51, "magnetic_order": "antiferromagnetic", "kind_of_order_is_decided_in_this_method": false}, "notes_on_the_results": {"notes": ["A run for this analysis departs from the ground state's: a moment differs by 0.94 μB. So one of the two isn't converged, or they are in different states. For that reason its figures, which follow, don't count as the crystal's values.", "Bader charges, in e, as each element's mean: Ti +1.07, Ta +0.35, V +0.02 and Rh −1.44.", "The atoms' regions have mean volumes, in Å³, of: Ti 11.0, Ta 16.6, V 13.7 and Rh 19.8.", "The remaining notes are on the crystal's structure and ground state.", "The magnetic order is undecided, since the lowest states are too close to rank with confidence. Only some starts reach its moments, and DFT often gives such a metal moments that the real one lacks, so this one's may not be real."]}, "run_times": {"this_property": ["Our DFT code, r²SCAN single point with Bader charges, 2 runs (8 atoms, 1,734 k-points, spin-polarised): 72 to 89 s each on 16 vCPUs (AMD EPYC)."]}}